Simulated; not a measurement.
{"formula": "Cu4CdZnSn2S8", "space_group": "P-42m", "property": "point defect", "of": {"defect": "In on Cd's site"}, "method": {"name": "HSE06 supercell at one k-point, with the atoms held where r²SCAN left them after a search in PBEsol, and corrected for its size", "program": "VASP 6.6.1, with our DFT code for the band gap and the permittivities, and pydefect 0.10.1 for the correction"}, "notes": ["Only the nearest neighbours are listed, so longer bonds may be left out.", "A shallow level's depth isn't the hybrid's own, since the model takes its mass and permittivity from the study in r²SCAN.", "The remaining notes are on the crystal's structure and ground state.", "r²SCAN puts Cu's and Ag's filled d levels too high, so such a compound's gap is typically 0.6 to 1.1 eV too narrow, and can close."], "caution": "Some of these results are doubtful; see the notes after them.", "values": {"host_band_gap_eV": 1.14, "stable_charges": [1, 0], "transition_levels": [{"charges": "+1/0", "above_valence_band_eV": 1.12, "below_conduction_band_eV": 0.01, "kind": "shallow donor"}]}, "structure": {"cell": {"a": 5.488, "c": 10.894}, "sites": [["Cu", "4m", 0, 0.5, 0.256], ["Cd", "1a", 0, 0, 0], ["Zn", "1b", 0.5, 0.5, 0.5], ["Sn", "1c", 0, 0, 0.5], ["Sn", "1d", 0.5, 0.5, 0], ["S", "4n", 0.2569, 0.2569, 0.142], ["S", "4n", 0.2558, 0.2558, 0.6303]], "relaxed_in": "r²SCAN", "starting_structure": "a calculated one from the Materials Project"}, "ground_state": {"method": "r²SCAN", "program": "our DFT code", "energy_above_hull_meV_per_atom": 10, "magnetic_order": "none"}, "notes_on_the_results": {"notes": ["Charges from +1 to −1 were calculated, in a supercell of 64 atoms whose images lie 11.0 Å apart. There, at one mean-value k-point, away from Γ, VASP relaxed eleven defect structures with PBEsol, and then, with r²SCAN, the best at each charge that the defect held. A relaxation stops, often at its first step in the second functional, once it is predicted to gain under 4 meV more in the first or 8 meV in the second, and that gain is counted. One that runs out of steps may have up to 50 meV left. The size correction (after Kumagai and Oba) uses a static permittivity of 11.0 to 11.5 by axis, from our DFT code's perturbation theory with r²SCAN. That functional gives this crystal a direct gap of only 0.31 eV, so the permittivity is a rough one, from a coarse k-mesh that avoids the points of high symmetry.", "VASP then ran HSE06 on two of the defect's structures and on the perfect cell, with the atoms held. Those are the states that were stable in r²SCAN or might become so, and the hybrid hasn't tested any other charge. The valence-band top is the perfect cell's highest level, moved by r²SCAN's step from its k-point to the true top, and the gap of 1.1 eV is HSE06's by our DFT code. These values leave out spin–orbit coupling, which narrows the ground state's gap by 0.02 eV.", "As the Fermi level rises through the gap, the defect's charge goes from +1 to 0. (+1/0) is shallow: no deeper state of its electron was found, and a hydrogen-like model with a calculated band mass of 0.13 free-electron masses binds it by roughly 0.014 eV. No negative state was found to be stable in the gap.", "Counting from the valence-band top, the study from r²SCAN's energies, in the same gap, has (+1/0) shallow, about 0.014 eV from the conduction-band bottom by a hydrogen-like model.", "At a charge of +1, it has 4 S at 2.49 Å, where Cd had 4 S at 2.52 Å.", "In HSE06 some of the charge is in a band at a charge of 0, so that state is left out.", "At a charge of −1 the extra electrons spread widely from each of the search's usual starting structures that settled in PBEsol, whose conduction band lies too low. So four distorted starting structures were relaxed again at a k-point where that band lies 0.30 eV higher. The lowest structure that kept those electrons localised was relaxed in r²SCAN at the usual k-point, and kept them there too.", "These further numbers aren't settled. A state at a charge of 0 isn't counted, since some of the charge is in a band. If it is counted, then by HSE06's own states, at +1 and 0, (+1/0) lies 0.47 eV inside the conduction band. The energy of so spread an electron depends on the cell. At its one k-point, the perfect crystal's lowest empty level lies 0.74 eV above the conduction-band bottom, and the electron gains up to 0.10 eV by exchange with itself."], "on_the_method": {"known_error": "Twenty donors' levels were 0.13 eV from measured ones on average, but the eight deeper than 0.1 eV were 0.3 off and the worst 1.2."}}, "run_times": {"this_property": ["Our DFT code, r²SCAN single point (16 atoms, 36 k-points): 11 s on 4 vCPUs (Intel Xeon).", "Our DFT code, HSE06 single point with band energies (16 atoms, 75 k-points, bands at 4 k-points): 4.2 min on 16 vCPUs (Intel Xeon).", "Our DFT code, r²SCAN single point with band energies (16 atoms, 64 k-points, bands at 4 k-points): 12 s on 4 vCPUs (Intel Xeon).", "Our DFT code, r²SCAN DFPT permittivity and Born charges with their ground state (16 atoms, 32 k-points): 3.0 min on 16 vCPUs (Intel Xeon).", "Our DFT code, r²SCAN DFPT Γ-point phonons with their ground state (16 atoms, 32 k-points): 17 min on 16 vCPUs (Intel Xeon).", "pydefect, finite-size charge corrections, 13 runs: 2 to 4 s each on 4 vCPUs (AMD EPYC), summing to 37 s.", "Its runs, timed or not, include those on the perfect crystal, and the semilocal search for the defect's structures."]}}